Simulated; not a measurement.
{"formula": "Pb4GeTe5", "space_group": "I4", "property": "relaxed structure and formation energy", "method": {"name": "r²SCAN+rVV10", "program": "dft"}, "notes": ["A learned potential took the relaxation's first steps, and DFT finished it. No distortion of lower symmetry was looked for, except any that an order of spins or orbitals brings, so the crystal may be unstable against one.", "The values with spin–orbit coupling rest on a further run, with no atom moved. All the others leave it out. In our tests on four compounds of Pb, formation energies lay 0.12 eV per atom below measured enthalpies on average without the coupling, and 0.03 below with it.", "The hull is built from a list of measured and predicted phases of these elements, in the same method. Most of those were relaxed by a learned potential and then loosely by DFT, which in a few left the potential's cell as it was.", "Without spin–orbit coupling, which lowers free atoms of Tl, Pb, Bi and Po, the cohesive energy is too high.", "A label such as Te1 counts that element's sites, in the structure's order.", "The formation energy is relative to fcc Pb, diamond Ge and trigonal Te.", "Its two gaps alone don't show whether spin–orbit coupling has inverted the bands.", "Without spin–orbit coupling, the gap in r²SCAN+rVV10 of a compound of Pb, Bi or Po can be far wider than the real one, as it is in PbTe and Bi₂Te₃.", "With spin–orbit coupling a gap in r²SCAN+rVV10 is usually too narrow, unless the bands are inverted, so it needn't be nearer the real one than the gap without."], "caution": "Some of these results are doubtful; see the notes after them.", "values": {"formation_energy_eV_per_atom": -0.38, "energy_above_hull_meV_per_atom": 26, "cohesive_energy_eV_per_atom": 3.28, "band_gap_eV": 1.05, "gap_is_direct": true, "least_direct_gap_eV": 1.05, "density_g_per_cm3": 7.76, "volume_Å3_per_atom": 32.92, "magnetic_order": "none", "formation_energy_with_spin_orbit_eV_per_atom": -0.311, "band_gap_with_spin_orbit_eV": 0.29, "least_direct_gap_with_spin_orbit_eV": 0.29, "dimensions_of_bonding": 3, "is_polar": true, "nearest_neighbours_Å": {"Ge–Te": 2.77, "Pb–Te": 3.15}, "neighbours": {"Pb": "6 Te at 3.15 to 3.32 Å [PbTe₆ octahedron, angles 83 to 94°]", "Ge": "5 Te (1 at 2.77 and 4 at 3.06 Å) [GeTe₅ square pyramid]", "Te1": "1 Ge at 2.77 Å and 4 Pb at 3.22 Å", "Te2": "1 Ge at 3.06 Å and 5 Pb at 3.15 to 3.32 Å"}, "lowest_mixture_of_other_formulas": [{"formula": "PbTe", "space_group": "Fm-3m", "share_of_atoms": 0.8, "formation_energy_eV_per_atom": -0.489, "structure_is_from": "the Materials Project"}, {"formula": "GeTe", "space_group": "R-3m", "share_of_atoms": 0.2, "formation_energy_eV_per_atom": -0.069, "structure_is_from": "Alexandria"}], "energy_above_that_mixture_meV_per_atom": 26}, "structure": {"cell": {"a": 10.099, "c": 6.457}, "sites": [["Pb", "8c", 0.0949, 0.3028, 0], ["Ge", "2a", 0, 0, 0.4697], ["Te", "2a", 0, 0, 0.0404], ["Te", "8c", 0.0977, 0.2852, 0.5131]], "relaxed_in": "r²SCAN+rVV10", "before_relaxation": {"source": "a calculated one from the Alexandria database", "space_group": "I4", "cell": {"a": 10.202, "c": 6.537}, "sites": [["Pb", "8c", 0.0949, 0.3027, 0], ["Ge", "2a", 0, 0, 0.4719], ["Te", "2a", 0, 0, 0.0434], ["Te", "8c", 0.0974, 0.2848, 0.5143]]}}, "notes_on_the_results": {"notes": ["Through its 6 Te, Pb shares edges with 9 Pb and 2 Ge, and corners with 5 Pb (Pb–Te–Pb 171 to 174°) and 2 Ge. Through its 5 Te, Ge shares edges with 8 Pb, and corners with 8 Pb.", "Another structure of this formula, one from the Materials Project in space group R-3m, is level with the crystal, and has nearly the same volume.", "No moments survive from a start with parallel spins.", "The band gap is direct, at the zone-boundary point k = (0.5, 0, 0.5). Here k is in the reciprocal axes of the conventional cell."], "on_the_method": {"known_error": "On compounds with a large volume per atom in our tests, it missed measured formation enthalpies by 0.06 eV per atom and volumes by 1.7% on average. Its competing phases and elements may have used any of our builds. Put on one zero, their energies agreed within 0.13 meV per atom in nine of ten, but about one magnetic run in fifty ended in another state."}}, "run_times": {"relaxation_and_ground_state": ["The learned potential PET-MAD, first guess at the structure, which DFT may not use (10 atoms): 12 s on 4 vCPUs (Intel Xeon).", "r²SCAN+rVV10 single point, 3 runs (10 atoms): from 11 s (3×3×3 k-mesh) to 27 s (32 k-points, spin-polarised) on 4 vCPUs (Intel Xeon), summing to 63 s.", "r²SCAN+rVV10 relaxation (10 atoms, 32 k-points, 7 steps): 31 s on 4 vCPUs (Intel Xeon).", "r²SCAN+rVV10 relaxation (10 atoms, 160 k-points, 6 steps): 18 s on 16 vCPUs (Intel Xeon).", "r²SCAN+rVV10 single point with band energies, 2 runs (10 atoms, 32 k-points): 18 s (bands at 10 k-points) and 29 s (bands at 37 k-points) on 4 vCPUs (Intel Xeon).", "r²SCAN+rVV10 single point with band energies (10 atoms, 32 k-points, bands at 43 k-points): 14 s on 16 vCPUs (Intel Xeon).", "r²SCAN+rVV10+SOC single point with band energies, 2 runs (10 atoms, 3×3×3 k-mesh): 15 s (bands at 10 k-points) and 17 s (with a search for the band edges over many further k-points) on 16 vCPUs (Intel Xeon).", "Together these used 27 vCPU-minutes."]}}